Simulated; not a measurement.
{"formula": "Mg3As2", "space_group": "R-3c", "property": "elastic stiffness", "method": {"name": "r²SCAN, from the stresses under strains of about 1% with the atoms relaxed, at 0 K", "program": "dft", "known_error": "In our tests of r²SCAN on semiconductors and insulators without moments, the bulk modulus was typically 6% from the measured one (167 crystals), and the shear modulus 4%, mostly too high (57)."}, "notes": ["The constants are the independent ones, in Voigt's notation, with x along a and y in the plane of a and b.", "The first three moduli are a polycrystal's, as Hill's means of Reuss's and Voigt's bounds, and they give the sound speeds and the Debye temperature. The hydrostatic bulk modulus is a single crystal's, in the limit of zero pressure. The minimum conductivity is Cahill's estimate of what vibrations alone would carry in the same solid fully disordered, at high temperature, and isn't the crystal's.", "An elastically stable crystal can still have unstable vibrations.", "The remaining notes are on the crystal's structure and ground state.", "The gap in r²SCAN is typically 20 to 30% too narrow, by our tests."], "caution": "The crystal's structure or ground state is in some doubt; see the notes after the results.", "structure": {"cell": {"a": 6.82, "c": 16.783}, "sites": [["Mg", "18e", 0.277, 0, 0.25], ["As", "12c", 0, 0, 0.1326]], "relaxed_in": "r²SCAN", "starting_structure": "a calculated one from the Open Quantum Materials Database"}, "values": {"bulk_modulus_GPa": 51.8, "shear_modulus_GPa": 29.3, "young_modulus_GPa": 74.0, "poisson_ratio": 0.26, "elastically_stable": true, "elastic_constants_GPa": {"C11": 115, "C12": 43.9, "C13": 28.7, "C33": 61.6, "C44": 25.6, "C14": 2.2}, "density_g_per_cm3": 3.28, "hydrostatic_bulk_modulus_GPa": 48.6, "bulk_modulus_bounds_GPa": [48.6, 55.0], "shear_modulus_bounds_GPa": [28.5, 30.1], "universal_anisotropy_index": 0.41, "bulk_over_shear_modulus": 1.77, "young_moduli_along_x_y_z_GPa": [92.5, 92.5, 51.3], "linear_compressibilities_along_x_y_z_per_TPa": [4.03, 4.03, 12.5], "longitudinal_sound_speed_km_per_s": 5.26, "transverse_sound_speed_km_per_s": 2.99, "mean_sound_speed_km_per_s": 3.32, "debye_temperature_K": 350, "minimum_lattice_thermal_conductivity_W_per_m_K": 0.78}, "measured": ["Measured on Mg3As2 (phase not stated): density 3.148 g/cm³ (298 K).", "Measured on Mg3As2 (phase not stated): density 3.148 g/cm³ (298 K, cubic).", "Measured on Mg3As2 (cubic, Ia-3): density 3.148 g/cm³ (298 K)."], "ground_state": {"method": "r²SCAN", "program": "dft", "energy_above_hull_meV_per_atom": 69, "magnetic_order": "none"}, "notes_on_the_results": {"notes": ["The remaining notes are on the crystal's structure and ground state.", "The crystal lies 69 meV per atom above another structure of this formula, a measured one (COD 1011347) in space group Ia-3."]}, "run_times": {"this_property": ["r²SCAN relaxation in a fixed cell for the elastic constants, 4 runs (10 atoms, 108 k-points, 3 steps): 7 to 15 s each on 16 vCPUs, summing to 46 s.", "r²SCAN relaxation in a fixed cell for the elastic constants (10 atoms, 108 k-points, 3 steps): 16 s on 4 vCPUs (Intel Xeon).", "Together these used 13 vCPU-minutes."]}}